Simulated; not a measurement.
{"formula": "TaVGe", "space_group": "P-62m", "property": "electric field gradients and quadrupole couplings", "method": {"name": "r²SCAN", "program": "dft", "known_error": "In our tests on 74 crystals, none a known magnet or with a U, 83 quadrupole couplings lay typically 10% from the measured ones, but small ones can be far off, and in four salts with nearly degenerate d orbitals Fe's Mössbauer splittings were mostly 1.6 to 3 times too large."}, "notes": ["The gradients are for atoms at rest. Vzz is the tensor's principal value of largest size. A coupling is the size of eQVzz/h, for the isotope's tabulated quadrupole moment Q (Stone, IAEA, INDC(NDS)-0833, 2021). A site's number counts its element's sites in the structure's order.", "Spin–orbit coupling is left out, which can move the gradients at and beside Ta. In our tests it moved some heavy elements' by next to nothing, and Bi's in Bi₂Se₃ by over half.", "The gradients are those of the magnetic state, whose order, uneven filling of the orbitals or slight distortion can give a site a gradient or an asymmetry that the structure's symmetry forbids. Where it makes a site's atoms differ, the largest is given. An NQR line leaves out the hyperfine field of that order, which would split it.", "The remaining notes are on the crystal's structure and ground state.", "r²SCAN can give a metal moments that are too large, or that the real one lacks, and can choose the wrong order."], "caution": "Some of these results are doubtful; see the notes after them.", "values": {"sites": {"Ta": {"Vzz_1e21_V_per_m2": 12.1, "asymmetry": 0.61, "isotope": "181Ta", "quadrupole_coupling_size_MHz": 931, "highest_NQR_line_MHz": 192}, "V": {"Vzz_1e21_V_per_m2": 2.19, "asymmetry": 0.37, "Vzz_axis": "along c", "isotope": "51V", "quadrupole_coupling_size_MHz": 2.75, "highest_NQR_line_MHz": 0.581}, "Ge1": {"Vzz_1e21_V_per_m2": -4.06, "asymmetry": 0.0, "isotope": "73Ge", "quadrupole_coupling_size_MHz": 19.2, "highest_NQR_line_MHz": 3.21}, "Ge2": {"Vzz_1e21_V_per_m2": 3.1, "asymmetry": 0.0, "isotope": "73Ge", "quadrupole_coupling_size_MHz": 14.7, "highest_NQR_line_MHz": 2.45}}}, "structure": {"cell": {"a": 6.79, "c": 3.461}, "sites": [["Ta", "3f", 0.4076, 0, 0], ["V", "3g", 0.7439, 0, 0.5], ["Ge", "1a", 0, 0, 0], ["Ge", "2d", "1/3", "2/3", 0.5]], "relaxed_in": "r²SCAN", "starting_structure": "a guess, made by putting other elements into another crystal's structure, and relaxing or resizing it with learned potentials"}, "ground_state": {"method": "r²SCAN", "program": "dft", "energy_above_hull_meV_per_atom": 43, "magnetic_order": "ferromagnetic"}, "notes_on_the_results": {"notes": ["By Löwdin's projections, V's d orbitals hold 3.99 electrons, and dxy + dx²−y² − (dxz + dyz)/2 − dz² is +0.06, with z along the axis of Vzz. These counts move charge from anions to cations, so they compare only between sites with like neighbours, and to about 0.03 electron. A positive imbalance makes Vzz more positive, but uneven p orbitals, which aren't counted, often outweigh it.", "At Ta, Ge1 and Ge2, a coarser mesh of k-points may change the gradient by up to a quarter, or by 0.04 × 10²¹ V/m² where it is small.", "The remaining notes are on the crystal's structure and ground state.", "The crystal lies 43 meV per atom above another structure of this formula, one built by analogy with a form of TaFeGe, in space group Pnma."]}, "run_times": {"this_property": ["r²SCAN single point with electric field gradients, 2 runs (9 atoms, spin-polarised): 72 s (1,800 k-points) and 2.6 min (3,456 k-points) on 16 vCPUs (Intel Xeon).", "r²SCAN single point (9 atoms, 896 k-points, spin-polarised): 4.1 min on 4 vCPUs (Intel Xeon).", "Together these used 77 vCPU-minutes."]}}